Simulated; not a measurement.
{"title": "The resistivity that dilute O adds to Au", "method": "Plane-wave PAW DFT in our DFT code, at 570 eV with a Fermi–Dirac smearing of 0.1 eV. In a small cell of 64 sites, r²SCAN relaxed each defect from one or more shaken starts with no symmetry, and the lowest end was searched for lower electronic and magnetic states in each functional but LAK, which is run without spin, and only where r²SCAN finds no moment. A moment that gains under 0.01 eV is dropped. That form, and up to two within 0.2 eV of it, were then relaxed with their symmetry held in a large cell of 216 sites at the crystal's own lattice, which chose between them. The resistivity is that of a lone defect in the infinite metal, to all orders in the large cell's self-consistent potential (on 3×3×3 k-points), and is averaged over its equivalent sites and orientations. One at.% is one defect for each 100 of the crystal's atoms. PBEsol, RPBE and LAK take the same structure, scaled to their own volume of the crystal. It's the cold, dilute limit, with no phonons, clusters or Kondo effect, and with no spin–orbit coupling unless that is named.", "our tests": "In our r²SCAN tests on about ten symmetric defects in six good metals, a denser mesh or a smearing of 0.04 eV changed the resistivity by at most 2%, and a cell of half the size by at most 4% (or 5% for one very weak scatterer). On 28 impurities' places, about twice as many fresh starts of the same kinds found nothing lower by more than about 0.01 eV, but other kinds of start often did. The functionals' spread is no bound on the error. Every guest between the sites also had a separate search, which began with it in a host atom's place. That found a lower form for about one in twelve, all in compounds, and their records give that form or tell of it. About half of all the guests between the sites also had a wider search in VASP, which led to a form lower than ours for about 4% of them, so some of the rest probably have one too. Where H, B, C, N, O, F, P, S, Cl or Ar stands for a host atom, it was also searched from farther off that site. That found a lower form or pair at about one site in five, as their records say. Other guests had that search only in a few roomy hosts. About 600 of the searched sites also had a wider search in VASP, which led to a still lower form or pair at about 4% of them, so some of the rest probably have one too.", "lab check": "This method passed its lab check on elemental metals. The main method differed from the measured residual resistivities of 67 solutes and vacancies, in 12 elemental metals, by 30% on average, where our limit for passing is 35%. The 6 vacancies were off by a factor of 1.6 on average (5 too high), and the 12 solutes in cobalt by a factor of 1.6 on average (11 too low). The worst was a magnetic solute, too low by a factor of 4.9 in r²SCAN, but within a quarter in three other functionals. The main method differed from 6 less certain values, among them Ru's only two, by a factor of 2.3 on average. We found no measurement for Rh, Ir or a compound.", "host": {"formula": "Au", "structure": "fcc", "space group": "Fm-3m (225)", "a, b and c in r²SCAN, Å": [4.124, 4.124, 4.124]}, "defects": [{"defect": "O between the sites", "the added resistivity in the dilute limit, in µΩ·cm per at.%, as a mean over directions": {"r²SCAN": 6.41, "PBEsol": 6.37, "RPBE": 6.45, "LAK": 6.36}, "the methods' range, as % of their mean": 1, "that resistivity from the small cell, in r²SCAN": {"relaxed": 6.27, "relaxed, with spin–orbit coupling": 6.4}, "the relaxed defect, in r²SCAN": {"nearest atoms' distances from it, Å (and those of their sites in the perfect crystal)": ["4 Au at 2.14 (1.79)"], "largest move of a host atom, Å": 0.36, "swelling of the crystal at a fixed number of sites, Å³, from the stress": 15.6, "Bader charge, e": -0.89}, "search": {"starts": 4, "of which ended in this form": 3, "next lowest ends, in r²SCAN": [{"eV higher, in the small cell": 0.51, "nearest atoms": {"Au": 6}, "shortest distance, Å": 2.3}]}}, {"defect": "O bound to a vacancy on the Au site", "the added resistivity in the dilute limit, in µΩ·cm per at.%, as a mean over directions": {"r²SCAN": 7.78, "PBEsol": 7.98, "RPBE": 7.92, "LAK": 7.38}, "the methods' range, as % of their mean": 8, "that resistivity from the small cell, in r²SCAN": {"relaxed": 7.77, "with the host's atoms left on their sites": 8.31, "relaxed, with spin–orbit coupling": 8.04}, "the relaxed defect, in r²SCAN": {"nearest atoms' distances from it, Å (and those of their sites in the perfect crystal)": ["3 Au at 2.16 (2.00)"], "largest move of a host atom, Å": 0.19, "distance from the site's middle, Å": 1.31, "swelling of the crystal at a fixed number of sites, Å³, from the stress": -0.3, "Bader charge, e": -0.83}, "search": {"starts": 4, "of which ended in this form": 2, "next lowest ends, in r²SCAN": [{"eV higher, in the small cell": 0.24, "nearest atoms": {"Au": 4}, "shortest distance, Å": 2.34}]}}], "where it sits": {"about": "Each place's energy over the lowest one's, in eV, with any host atom that it replaces returned to the crystal. Vibrations are left out, and this doesn't say how much dissolves.", "between the sites": {"r²SCAN": 0.0, "PBEsol": 0.0, "RPBE": 0.0}, "bound to a vacancy on the Au site": {"r²SCAN": 0.12, "PBEsol": 0.03, "RPBE": 0.02}}, "series": ["The resistivity of O between the sites in conductors for wiring", "The resistivity of foreign atoms between the sites of Au", "The resistivity of O in place of an atom in conductors for wiring", "The resistivity of foreign atoms on the Au site of Au"], "structures, in r²SCAN": {"crystal": {"primitive vectors, Å": [[0.0, 2.0622, 2.0622], [2.0622, 0.0, 2.0622], [2.0622, 2.0622, 0.0]], "atoms, Å": ["Au 0 0 0"], "supercell, in primitive vectors": [[6, 0, 0], [0, 6, 0], [0, 0, 6]]}, "O between the sites": {"place in the crystal, Å": [1.031, 1.031, 1.031], "nearest atoms, from there": ["O 0 0 0", "Au -1.238 -1.238 -1.238", "Au 1.238 1.238 -1.238", "Au 1.238 -1.238 1.238", "Au -1.238 1.238 1.238", "Au 3.098 1.029 1.029", "Au -1.029 -3.098 1.029", "Au -1.029 1.029 -3.098", "Au 1.029 3.098 1.029", "Au -3.098 -1.029 1.029", "Au 1.029 1.029 3.098", "Au -1.029 -1.029 3.098", "Au -3.098 1.029 -1.029", "Au -1.029 3.098 -1.029", "Au 1.029 -1.029 -3.098", "Au 1.029 -3.098 -1.029", "Au 3.098 -1.029 -1.029"]}, "O bound to a vacancy on the Au site": {"place in the crystal, Å": [0.0, 0.0, 0.0], "nearest atoms, from there": ["O 0.756 0.756 0.756", "Au -2.004 -2.004 0.016", "Au -2.004 0.016 -2.004", "Au 0.016 -2.004 -2.004", "Au -0.006 -2.056 2.041", "Au -0.006 2.041 -2.056", "Au -2.056 -0.006 2.041", "Au -2.056 2.041 -0.006", "Au 2.041 -0.006 -2.056", "Au 2.041 -2.056 -0.006", "Au 2.14 2.14 -0.149", "Au 2.14 -0.149 2.14", "Au -0.149 2.14 2.14", "Au -4.108 0.003 0.003", "Au 0.003 -4.108 0.003", "Au 0.003 0.003 -4.108", "Au -0.013 -0.013 4.127", "Au -0.013 4.127 -0.013", "Au 4.127 -0.013 -0.013", "Au -4.091 -2.041 -2.041", "Au -2.041 -4.091 -2.041", "Au -2.041 -2.041 -4.091", "Au 4.101 2.039 2.039", "Au 2.039 4.101 2.039", "Au 2.039 2.039 4.101"]}}, "run_times": ["r²SCAN relaxation of the perfect crystal in our DFT code (1 atoms): 6 s on 8 vCPUs (AMD EPYC).", "r²SCAN relaxations from several starts, without symmetry, in our DFT code, 2 runs (64 to 65 atoms): 1,391 to 3,562 s each on 16 vCPUs (AMD EPYC, Intel Xeon).", "r²SCAN search for lower electronic states in our DFT code, 2 runs (64 to 65 atoms): 1,038 to 2,756 s each on 16 vCPUs (Intel Xeon).", "PBEsol stresses of the perfect crystal, for its volume, in our DFT code (1 atoms): 8 s on 8 vCPUs (AMD EPYC).", "PBEsol search for lower electronic states in our DFT code, 2 runs (64 to 65 atoms): 300 to 445 s each on 16 vCPUs (AMD EPYC, Intel Xeon 6975P-C).", "RPBE stresses of the perfect crystal, for its volume, in our DFT code (1 atoms): 7 s on 8 vCPUs (AMD EPYC).", "RPBE search for lower electronic states in our DFT code, 2 runs (64 to 65 atoms): 450 to 475 s each on 16 vCPUs (Intel Xeon, Intel Xeon 6975P-C).", "r²SCAN relaxation in our DFT code (217 atoms): 425 s on 16 vCPUs (Intel Xeon 6975P-C).", "r²SCAN residual resistivity in our DFT code, in which at least one calculation stopped for want of memory, 2 runs: 900 to 1,029 s each on 16 vCPUs (AMD EPYC 9755, Intel Xeon 6975P-C).", "r²SCAN residual resistivity in our DFT code, 2 runs (216 to 217 atoms): 27 to 30 s each on one H100.", "PBEsol residual resistivity in our DFT code, in which at least one calculation stopped for want of memory, 2 runs: 444 to 570 s each on 16 vCPUs (Intel Xeon 6975P-C).", "PBEsol residual resistivity in our DFT code, 2 runs (216 to 217 atoms): 22 to 35 s each on one H100.", "RPBE residual resistivity in our DFT code, in which at least one calculation stopped for want of memory, 2 runs: 506 to 1,007 s each on 16 vCPUs (Intel Xeon, Intel Xeon 6975P-C).", "RPBE residual resistivity in our DFT code, 2 runs (216 to 217 atoms): 23 to 26 s each on one H100.", "LAK stresses of the perfect crystal, for its volume, in our DFT code (1 atoms): 8 s on 8 vCPUs (AMD EPYC).", "LAK residual resistivity in our DFT code, in which at least one calculation stopped for want of memory, 2 runs: 625 to 944 s each on 16 vCPUs (Intel Xeon, Intel Xeon Platinum 8259CL).", "LAK residual resistivity in our DFT code, 2 runs (216 to 217 atoms): 33 to 35 s each on one H100.", "r²SCAN residual resistivity in our DFT code, 3 runs (64 to 65 atoms): 74 to 157 s each on 16 vCPUs (Intel Xeon, Intel Xeon 6975P-C).", "r²SCAN+SOC residual resistivity in our DFT code, 2 runs (64 to 65 atoms): 332 to 856 s each on 16 vCPUs (AMD EPYC, Intel Xeon 6975P-C).", "r²SCAN single point on the perfect supercell in our DFT code, 2 runs (64 to 216 atoms): 9 to 93 s each on 16 vCPUs (AMD EPYC, Intel Xeon).", "PBEsol single point on the perfect supercell in our DFT code (216 atoms): 62 s on 16 vCPUs (Intel Xeon).", "RPBE single point on the perfect supercell in our DFT code (216 atoms): 108 s on 16 vCPUs (Intel Xeon Platinum 8259CL).", "r²SCAN stresses of the perfect crystal, for its volume, in our DFT code (1 atoms): 6 s on 8 vCPUs (AMD EPYC).", "r²SCAN relaxation in our DFT code, in which at least one calculation stopped for want of memory: 740 s on 16 vCPUs (AMD EPYC).", "r²SCAN relaxation in our DFT code (216 atoms): 25 s on one H100."]}